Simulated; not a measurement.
{"series": "Exchange of hydroxide, oxide or water for HF, to give M(VI) with 2 × fluoride, at a net charge of −2", "what_changes": "the element M", "about": "These values are gathered from the members' own records, and the series may have further members that aren't given here. A pair of members is compared in the methods that have both. The methods disagree on it if two put it in opposite orders, each by more than any stated margin, and it's otherwise too close to tell if one is within that margin. Signs are counted likewise. A percentage is null where the mean size is within the margin. Agreement between methods doesn't show that they're right.", "quantities": [{"quantity": "log₁₀ K of exchange, with 12 outer waters", "methods_and_checks": ["Single points in def2-TZVPD and SMD water, with any CCSD(T) in a local approximation (DLPNO) and near its basis limit, on B3LYP-D4's structures and vibrations of the lowest forms that a learned potential proposed, at 25 °C. Any CCSD(T) has ωB97M-V's outer waters. All methods share their arrangements, which scatter by about 6 kJ/mol a solute, so small differences between members may be chance. We found too few measured constants of this sort to check it. As a rough guide, this is the check of our binding constants. Against 553 binding constants that were measured, or follow from measured constants, ωB97M-V's values with 12 outer waters were 2.5 powers of ten off on average (50% of their mean size), with a mean error of +1.8.", {"for": ["W"], "about": "The local approximation can err more for a metal's oxo ions than for other species. On seven such reactions it was within 0.04 eV of canonical CCSD(T) for four, and off by 1.0, 2.2 and 2.3 powers of ten for the rest, the last being for HMnO₄'s pKa with no outer waters, which it puts at −2.0 against the canonical −4.3 (about 50% off)."}], "members": [{"member": "Mo", "note": "[MoO₃F(OH)(H₂O)]²⁻ + HF ⇌ [MoO₃F₂(H₂O)]²⁻ + H₂O.", "ωB97M-V": 7.5, "PBE0-D3(BJ)": 6.3, "r²SCAN-D4": 6.3}, {"member": "W", "note": "[WO₃F(OH)]²⁻ + HF ⇌ [WO₂F₂(OH)₂]²⁻. Its record lists a doubt.", "ωB97M-V": 7.2, "PBE0-D3(BJ)": 3.6, "r²SCAN-D4": 4.9, "CCSD(T)": 5.0}], "agreement": {"margin": 0.5, "all methods": {"on_each_member's_sign": {"agree": 2, "disagree": 0}, "on_each_pair's_order": {"agree": 0, "disagree": 0, "too_close_to_tell": 1}}, "PBE0-D3(BJ) against ωB97M-V": {"on_each_member's_sign": {"agree": 2, "disagree": 0}, "on_each_pair's_order": {"agree": 0, "disagree": 0, "too_close_to_tell": 1}, "mean_difference": -2.4, "mean_absolute_difference_as_percent_of_the_mean_size": 32.7, "mean_absolute_difference_in_changes_between_members_as_percent_of_their_mean_size": null}, "r²SCAN-D4 against ωB97M-V": {"on_each_member's_sign": {"agree": 2, "disagree": 0}, "on_each_pair's_order": {"agree": 0, "disagree": 0, "too_close_to_tell": 1}, "mean_difference": -1.75, "mean_absolute_difference_as_percent_of_the_mean_size": 23.8, "mean_absolute_difference_in_changes_between_members_as_percent_of_their_mean_size": null}}}, {"quantity": "log₁₀ K of exchange, with no outer waters", "methods_and_checks": ["Single points in def2-TZVPD and SMD water, with any CCSD(T) in a local approximation (DLPNO) and near its basis limit, on B3LYP-D4's structures and vibrations of the lowest forms that a learned potential proposed, at 25 °C. Each species' form was chosen by ωB97M-V, allowing for outer waters, and so needn't be its lowest without them, or in another method. We found too few measured constants of this sort to check it. As a rough guide, this is the check of our binding constants. Against 553 binding constants that were measured, or follow from measured constants, ωB97M-V's values with no outer waters were 9.3 powers of ten off on average (185% of their mean size), with a mean error of +9.3.", "The local approximation can err more for a metal's oxo ions than for other species. On seven such reactions it was within 0.04 eV of canonical CCSD(T) for four, and off by 1.0, 2.2 and 2.3 powers of ten for the rest, the last being for HMnO₄'s pKa with no outer waters, which it puts at −2.0 against the canonical −4.3 (about 50% off)."], "members": [{"member": "Mo", "note": "[MoO₃F(OH)]²⁻ + HF ⇌ [MoO₃F₂(H₂O)]²⁻.", "ωB97M-V": 5.0, "PBE0-D3(BJ)": 3.8, "r²SCAN-D4": 5.7, "LC-ωPBE-D3(BJ)": 4.7, "CCSD(T)": 4.2}, {"member": "W", "note": "[WO₃F(OH)]²⁻ + HF ⇌ [WO₂F₂(OH)₂]²⁻. Its record lists a doubt.", "ωB97M-V": 8.8, "PBE0-D3(BJ)": 7.1, "r²SCAN-D4": 8.9, "LC-ωPBE-D3(BJ)": 8.9, "CCSD(T)": 6.6}], "agreement": {"margin": 0.5, "all methods": {"on_each_member's_sign": {"agree": 2, "disagree": 0}, "on_each_pair's_order": {"agree": 1, "disagree": 0}}, "PBE0-D3(BJ) against ωB97M-V": {"on_each_member's_sign": {"agree": 2, "disagree": 0}, "on_each_pair's_order": {"agree": 1, "disagree": 0}, "mean_difference": -1.45, "mean_absolute_difference_as_percent_of_the_mean_size": 21.0, "mean_absolute_difference_in_changes_between_members_as_percent_of_their_mean_size": 13.2}, "r²SCAN-D4 against ωB97M-V": {"on_each_member's_sign": {"agree": 2, "disagree": 0}, "on_each_pair's_order": {"agree": 1, "disagree": 0}, "mean_difference": 0.4, "mean_absolute_difference_as_percent_of_the_mean_size": 5.8, "mean_absolute_difference_in_changes_between_members_as_percent_of_their_mean_size": 15.8}, "LC-ωPBE-D3(BJ) against ωB97M-V": {"on_each_member's_sign": {"agree": 2, "disagree": 0}, "on_each_pair's_order": {"agree": 1, "disagree": 0}, "mean_difference": -0.1, "mean_absolute_difference_as_percent_of_the_mean_size": 2.9, "mean_absolute_difference_in_changes_between_members_as_percent_of_their_mean_size": 10.5}, "CCSD(T) against ωB97M-V": {"on_each_member's_sign": {"agree": 2, "disagree": 0}, "on_each_pair's_order": {"agree": 1, "disagree": 0}, "mean_difference": -1.5, "mean_absolute_difference_as_percent_of_the_mean_size": 21.7, "mean_absolute_difference_in_changes_between_members_as_percent_of_their_mean_size": 36.8}}}, {"quantity": "the product's shortest bond from the centre to that ligand, in Å", "methods_and_checks": ["B3LYP-D4 in C-PCM water, with no outer waters. Each species' form was chosen by ωB97M-V, allowing for outer waters, and so needn't be its lowest without them, or in another method."], "members": [{"member": "Mo", "note": "In [MoO₃F₂(H₂O)]²⁻.", "B3LYP-D4": 2.066}, {"member": "W", "note": "In [WO₂F₂(OH)₂]²⁻.", "B3LYP-D4": 2.076}]}]}